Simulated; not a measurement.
{"formula": "Eu3Si2S8", "space_group": "R-3c", "property": "relaxed structure and formation energy", "method": {"name": "r²SCAN", "program": "dft", "known_error": "On compounds other than oxides and halides in our tests, it missed measured formation enthalpies by 0.06 eV per atom and volumes by 1.6% on average. Its competing phases and elements may have used any of our builds. Put on one zero, their energies agreed within 0.13 meV per atom in nine of ten, but about one magnetic run in fifty ended in another state."}, "notes": ["A learned potential took the relaxation's first steps, and DFT finished it. No distortion of lower symmetry was looked for, except any that an order of spins or orbitals brings, so the crystal may be unstable against one.", "The hull is built from a list of measured and predicted phases of these elements, in the same method. Most of those were relaxed by a learned potential and then loosely by DFT, which in a few left the potential's cell as it was.", "A label such as S1 counts that element's sites, in the structure's order.", "r²SCAN can make the volume of a compound of divalent Eu 5% too small.", "r²SCAN can choose the wrong magnetic order in a metal."], "caution": "Some of these results are doubtful; see the notes after them.", "structure": {"cell": {"a": 8.967, "c": 26.558}, "sites": [["Eu", "18e", 0.315, 0, 0.25], ["Si", "12c", 0, 0, 0.1584], ["S", "12c", 0, 0, 0.0785], ["S", "36f", 0.0304, 0.2353, 0.6862]], "relaxed_in": "r²SCAN", "before_relaxation": {"source": "a guess, made by putting other elements into another crystal's structure, and relaxing or resizing it with learned potentials", "space_group": "C2/c", "cell": {"a": 15.529, "b": 8.989, "c": 10.22, "beta": 120.02}, "sites": [["Eu", "4e", 0, 0.0631, 0.25], ["Eu", "8f", 0.1574, 0.4063, 0.7498], ["Si", "8f", 0.0919, 0.2501, 0.0247], ["S", "8f", 0.0526, 0.1626, 0.5586], ["S", "8f", 0.079, 0.4691, 0.9416], ["S", "8f", 0.1669, 0.1171, 0.9427], ["S", "8f", 0.171, 0.2494, 0.2644]]}}, "values": {"formation_energy_eV_per_atom": -1.578, "energy_above_hull_meV_per_atom": 0, "cohesive_energy_eV_per_atom": 4.62, "band_gap_eV": 0.0, "states_at_fermi_level_per_eV_per_atom": 0.85, "unenhanced_sommerfeld_coefficient_mJ_per_K2_per_mol_of_atoms": 2.0, "density_g_per_cm3": 4.14, "volume_Å3_per_atom": 23.71, "magnetic_order": "ferromagnetic", "kind_of_order_is_decided_in_this_method": true, "net_moment_μB_per_formula_unit": 19.0, "dimensions_of_bonding": 3, "is_polar": false, "nearest_neighbours_Å": {"Si–S": 2.12, "Eu–S": 2.84}, "neighbours": {"Eu": "8 S at 2.84 to 3.22 Å", "Si": "4 S at 2.12 Å [SiS₄ tetrahedron]", "S1": "1 Si at 2.12 Å and 3 Eu at 3.08 Å", "S2": "1 Si at 2.12 Å and 3 Eu (1 at 2.84, 1 at 2.97 and 1 at 3.22 Å)"}, "shortest_distances_of_other_pairs_Å": {"Eu–Si": 3.66}, "lowest_mixture_of_other_formulas": [{"formula": "Eu3S4", "space_group": "I-43d", "share_of_atoms": 0.538, "formation_energy_eV_per_atom": -2.19, "structure_is_from": "the Materials Project"}, {"formula": "SiS2", "space_group": "Ibam", "share_of_atoms": 0.462, "formation_energy_eV_per_atom": -0.759, "structure_is_from": "the Materials Project"}], "energy_above_that_mixture_meV_per_atom": -49}, "notes_on_the_results": {"notes": ["The states at the Fermi level are averaged over about 0.1 eV. Its bands overlap so little that this average may be what gives it most of them, so they and the Sommerfeld coefficient are only rough.", "The crystal's relaxation began in space group C2/c with 26 atoms in the primitive cell, and ended within 0.03 Å of the higher symmetry of space group R-3c.", "Through its 8 S, Eu shares edges with 4 Eu and 4 Si, and corners with 8 Eu. Through its 4 S, Si shares edges with 6 Eu.", "The formation energy is relative to distorted bcc Eu (antiferromagnetic in r²SCAN), diamond Si and orthorhombic S₈.", "No other structure of this formula was found to lie lower.", "It has no gap, as the valence and conduction bands overlap, by at least 0.05 eV. r²SCAN puts europium's filled 4f states too high, which often closes a gap, and then makes its magnetic order unreliable. In that functional the crystal's electrons nearly fill whole bands, so the real one may well be a semiconductor."]}, "run_times": {"relaxation_and_ground_state": ["The learned potential PET-OMat, first guess at the structure, which DFT may not use (26 atoms): 12 s on 4 vCPUs (Intel Xeon).", "r²SCAN single point, 13 runs (spin-polarised): from 17 s (26 atoms, 16 k-points) to 2.6 min (52 atoms, 64 k-points, light settings) on 16 vCPUs, summing to 16 min.", "r²SCAN relaxation, 7 runs (spin-polarised): from 55 s (26 atoms, 144 k-points, 2 steps) to 4.7 min (52 atoms, 42 k-points, 7 steps) on 16 vCPUs, summing to 18 min.", "r²SCAN single point with band energies, 3 runs (26 atoms, 192 k-points, spin-polarised): from 1.7 min (bands at 131 k-points) to 1.9 min (bands at 55 k-points) on 16 vCPUs, summing to 5.3 min.", "Together these used 10 vCPU-hours."]}}